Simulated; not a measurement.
{"formula": "Zr3AuAl3", "space_group": "Cmcm", "property": "Bader charges", "method": {"name": "r²SCAN, with Bader's analysis of the density", "program": "our DFT code", "known_error": "In our tests on over 100 crystals, our DFT code's and VASP's mean charges of an element differed by 0.01 e in the median, and by about 0.3 e at most, in perchlorates, where our DFT code's match a calculation with all the electrons."}, "notes": ["Sites are numbered by element in the order of the structure's list, and are given only where an element's atoms differ by 0.05 e or more.", "A Bader charge is not an oxidation state: in a salt it's usually smaller, and in an alloy it also counts how the atoms share the space.", "Our own script averages the atoms' charges, and gives any maximum of the density on a bond between two like atoms of a non-metal or metalloid to those atoms.", "Electrons between the atoms, as in an electride, count as an atom's unless the density has a maximum there.", "The values leave out spin–orbit coupling."], "structure": {"cell": {"a": 3.818, "b": 10.451, "c": 13.51}, "sites": [["Zr", "4c", 0, 0.0015, 0.25], ["Zr", "8f", 0, 0.2969, 0.5987], ["Au", "4a", 0, 0, 0], ["Al", "4c", 0, 0.2731, 0.25], ["Al", "8f", 0, 0.4173, 0.1002]], "relaxed_in": "r²SCAN", "starting_structure": "a calculated one from the Alexandria database"}, "values": {"mean_charges_e": {"Zr": 1.21, "Au": -2.79, "Al": -0.28}, "charges_of_unlike_sites_e": {"Zr1": 1.14, "Zr2": 1.24, "Al1": -0.52, "Al2": -0.16}, "mean_basin_volumes_Å3": {"Zr": 17.4, "Au": 30.1, "Al": 17.5}}, "ground_state": {"method": "r²SCAN", "program": "our DFT code", "energy_above_hull_meV_per_atom": 79, "magnetic_order": "none"}, "run_times": {"this_property": ["Our DFT code, r²SCAN single point with Bader charges (14 atoms, 450 k-points): 16 s on 16 vCPUs (AMD EPYC)."]}}